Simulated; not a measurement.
{"formula": "TiPtP", "space_group": "P-62m", "property": "Bader charges", "method": {"name": "r²SCAN, with Bader's analysis of the density", "program": "our DFT code", "known_error": "In our tests on over 100 crystals, our DFT code's and VASP's mean charges of an element differed by 0.01 e in the median, and by about 0.3 e at most, in perchlorates, where our DFT code's match a calculation with all the electrons."}, "notes": ["Sites are numbered by element in the order of the structure's list, and are given only where an element's atoms differ by 0.05 e or more.", "A Bader charge is not an oxidation state: in a salt it's usually smaller, and in an alloy it also counts how the atoms share the space.", "Our own script averages the atoms' charges, and gives any maximum of the density on a bond between two like atoms of a non-metal or metalloid to those atoms.", "Electrons between the atoms, as in an electride, count as an atom's unless the density has a maximum there.", "The values leave out spin–orbit coupling."], "caution": "The crystal's structure or ground state is in some doubt; see the notes after the results.", "values": {"mean_charges_e": {"Ti": 1.49, "Pt": -0.84, "P": -0.66}, "charges_of_unlike_sites_e": {"P1": -0.56, "P2": -0.71}, "mean_basin_volumes_Å3": {"Ti": 9.9, "Pt": 18.6, "P": 15.2}}, "structure": {"cell": {"a": 6.312, "c": 3.795}, "sites": [["Ti", "3f", 0.3967, 0, 0], ["Pt", "3g", 0.7275, 0, 0.5], ["P", "1a", 0, 0, 0], ["P", "2d", "1/3", "2/3", 0.5]], "relaxed_in": "r²SCAN", "starting_structure": "a calculated one from the Alexandria database"}, "ground_state": {"method": "r²SCAN", "program": "our DFT code", "energy_above_hull_meV_per_atom": 82, "magnetic_order": "ferromagnetic", "kind_of_order_is_decided_in_this_method": false}, "notes_on_the_results": {"notes": ["The remaining notes are on the crystal's structure and ground state.", "The magnetic order is undecided, since the lowest states are too close to rank with confidence. DFT often gives a metal weak moments that the real one lacks, so this one's may not be real."]}, "run_times": {"this_property": ["Our DFT code, r²SCAN single point with Bader charges (9 atoms, 832 k-points, spin-polarised): 89 s on 4 vCPUs (AMD EPYC)."]}}